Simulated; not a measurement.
{"formula": "La2UPuN4", "space_group": "P2/m", "property": "band gap", "method": {"name": "HSE06, without phonons or spin–orbit coupling", "program": "dft", "known_error": "In our tests HSE06 left no gap in two magnets that are measured to have one of about 1 eV or more."}, "notes": ["The calculation keeps the crystal's symmetry, so it could miss a gap that needs orbitals or charges to order, or atoms to pair.", "The remaining notes are on the crystal's structure and ground state.", "A partly filled 5f shell has several states in r²SCAN, and a calculation can end in one that is up to 0.1 eV per atom above the lowest, with another gap and another ranking of the magnetic orders. In our tests, r²SCAN's volumes for metals with moments on uranium, plutonium or americium ran from 6% too small to 15% too large. In our tests against measurement, r²SCAN bound U₂N₃ too strongly, by 0.12 to 0.15 eV per atom, though it had UN's formation energy right.", "The ground state's moments on uranium and plutonium are the spins alone, without the orbital moments that spin–orbit coupling brings. The real moments on uranium and plutonium, and their order, may be quite different, and in many such metals they vanish.", "r²SCAN can give a metal moments that are too large, or that the real one lacks, and can choose the wrong order."], "caution": "Some of these results are doubtful; see the notes after them.", "values": {"band_gap_eV": 0.0}, "structure": {"cell": {"a": 6.183, "b": 3.574, "c": 6.276, "beta": 108.94}, "sites": [["La", "1a", 0, 0, 0], ["La", "1e", 0.5, 0.5, 0], ["U", "1f", 0, 0.5, 0.5], ["Pu", "1g", 0.5, 0, 0.5], ["N", "2m", 0.2176, 0, 0.7039], ["N", "2n", 0.2394, 0.5, 0.2909]], "relaxed_in": "r²SCAN", "starting_structure": "a calculated one from the Alexandria database"}, "ground_state": {"method": "r²SCAN", "program": "dft", "energy_above_hull_meV_per_atom": 0, "band_gap_eV": 0.0, "band_gap_with_spin_orbit_eV": 0.0, "magnetic_order": "antiferromagnetic"}, "notes_on_the_results": {"notes": ["HSE06's state is the lower of two that were found with the d or f orbitals filled differently, by 2 meV per atom.", "The remaining notes are on the crystal's structure and ground state.", "DFT can miss strong correlation in the 5f bands of uranium and plutonium, so the real states at the Fermi level may be quite different."]}, "run_times": {"this_property": ["HSE06 single point with band energies, 2 runs (16 atoms, 70 k-points, bands at 11 k-points, spin-polarised): 42 to 54 min each on 16 vCPUs (Intel Xeon).", "PBEsol+U single point, 3 runs (16 atoms, 8 k-points, spin-polarised): 25 to 53 s each on 4 vCPUs (Intel Xeon), summing to 1.8 min.", "PBEsol+U search for the lowest filling of the orbitals (16 atoms, 8 k-points, spin-polarised, light settings): 5.9 min on 4 vCPUs (Intel Xeon).", "HSE06 single point with band energies, with its SCF unconverged, 4 runs (16 atoms, 70 k-points, bands at 11 k-points, spin-polarised): 6.5 to 15 min each on 16 vCPUs (Intel Xeon), summing to 38 min.", "Together these used 36 vCPU-hours."]}}